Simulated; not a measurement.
{"formula": "CuMg2GaSe4", "space_group": "I-42m", "property": "point defect", "of": {"defect": "F on Se's site"}, "method": {"name": "r²SCAN supercell at one k-point, searched from several starting structures in PBEsol, corrected for its size, and set against HSE06's band edges", "program": "VASP 6.6.1, with our DFT code for the band edges and the permittivity, and pydefect 0.10.1 for the correction"}, "notes": ["Charges from +1 to −3 were calculated, in a supercell of 48 atoms whose images lie 10.8 Å apart. There, at one mean-value k-point, away from Γ, VASP relaxed 19 defect structures with PBEsol, and then, with r²SCAN, the best at each charge that the defect held. A relaxation stops, often at its first step in the second functional, once it is predicted to gain under 4 meV more in the first or 8 meV in the second, and that gain is counted. One that runs out of steps may have up to 50 meV left. The size correction (after Kumagai and Oba) uses a static permittivity of 8.4 to 8.6 by axis.", "F₂ is taken as no richer than at 1000 K and 1 bar, and all else is at 0 K.", "The remaining notes are on the crystal's structure and ground state.", "r²SCAN puts Cu's and Ag's filled d levels too high, so such a compound's gap is typically 0.6 to 1.1 eV too narrow, and can close."], "caution": "Some of these results are doubtful; see the notes after them.", "structure": {"cell": {"a": 5.779, "c": 11.509}, "sites": [["Cu", "2a", 0, 0, 0], ["Mg", "4d", 0, 0.5, 0.25], ["Ga", "2b", 0, 0, 0.5], ["Se", "8i", 0.2481, 0.2481, 0.3837]], "relaxed_in": "r²SCAN", "starting_structure": "a calculated one, made by putting other elements into a structure from the Materials Project or the Crystallography Open Database and relaxing it with the learned potential PET-OMat"}, "values": {"host_band_gap_eV": 2.21, "stable_charges": null, "transition_levels": [{"charges": "+1/0", "above_valence_band_eV": null, "below_conduction_band_eV": null}, {"charges": "0/-1", "above_valence_band_eV": null, "below_conduction_band_eV": null}], "formation_energy_with_fermi_level_at_valence_band_top_eV": {"+1": 0.46, "0": null, "-1": 3.55, "-2": 6.74}, "formation_energy_with_fermi_level_in_mid_gap_eV": null, "growth_for_these_energies": {"favours_the_defect": "most", "chemical_potentials_from_elements_at_0_K_eV": {"F": -4.74, "Se": -0.91}, "in_equilibrium_with": ["the phases into which the crystal would decompose, in its place", "elemental Cu", "solid MgSe from the Materials Project", "solid CuGaSe₂ from the Materials Project", "solid MgF₂ from the Materials Project", "solid GaSe from the Materials Project"]}, "unpaired_electrons": {"+1": 0, "0": 1, "-1": 0}}, "ground_state": {"method": "r²SCAN", "program": "our DFT code", "energy_above_hull_meV_per_atom": 30, "magnetic_order": "none"}, "notes_on_the_results": {"notes": ["Aligned by the mean electrostatic potential, HSE06's valence-band top lies 0.66 eV below r²SCAN's, and its conduction-band bottom 0.13 eV above r²SCAN's, whose gap is 1.43 eV with the supercell's settings. Unless it is said below, a deep level stays put while those edges move, so its depth changes by that edge's shift.", "The charges' crossing (+1/−1) lies 1.55 eV above the valence-band top.", "At a charge of +1, it has 2 Mg at 1.91 Å, where Se had 1 Ga at 2.43 Å, 1 Cu at 2.46 Å and 2 Mg at 2.56 Å (of which 1 Cu is now 3.85 Å away and 1 Ga is now 3.55 Å away), and lies 0.9 Å off the site. At a charge of −1, it has 2 Mg at 1.86 to 1.90 Å, where Se had 1 Ga at 2.43 Å, 1 Cu at 2.46 Å and 2 Mg at 2.56 Å (of which 1 Cu is now 3.49 Å away and 1 Ga is now 3.08 Å away), and lies 1.2 Å off the site. At a charge of 0 the defect has the localised electron. 33% of its orbital is on one Ga, with 33% in all on three Se and 9% on one Cu nearby. The Ga's 3 bonds to Se, of 2.36 Å, lengthen by 0.13 Å. The Ga moves 0.68 Å relative to those neighbours.", "These energies put the crystal 30 meV per atom above its competing phases of other formulas, so it is taken as level with them, which narrows the chemical potentials' range or fixes them.", "The following capture's numbers are only for information, and aren't settled, since the energy of one of its two charges isn't. At a charge of 0 the defect can capture a hole from the valence-band top, which frees 1.33 eV. The atoms then move, by 5.8 amu^½ Å in mass-weighted distance, and give 0.65 eV to phonons, so the emission peaks at 0.68 eV. Of that relaxation, 0.05 eV is the correction for the cell's size, mostly for the ions' polarisation beyond it. The motion and its forces are only those within the cell. By the forces that set off that motion, the phonons' mean energy is 17 meV, and so the Huang–Rhys factor is 38. That makes the band 0.25 eV wide at half its height in the cold, and 0.44 eV at 300 K. The two states' parabolas cross 0.18 eV up, which is the classical barrier to capture without light. Any error in HSE06's gap passes into these energies.", "At a charge of 0 the electron is loosely trapped. In our tests such ones came out up to 1.1 eV deeper than in HSE06, so that charge's energy and levels aren't settled. That charge may be the lowest in mid-gap, so the energy there isn't settled.", "These numbers aren't settled, and are only for information. The charges that came out stable are +1, 0 and −1. With the Fermi level at the valence-band top, the formation energy came out at 1.79 eV at a charge of 0. A localised carrier's energy is from an orbital of the distorted cell without it, and moves with its band edge from r²SCAN to HSE06. Counted from the valence-band top, the runs put the level (+1/0) at 1.33 eV and the level (0/−1) at 1.76 eV. In mid-gap the formation energy came out at 1.57 eV.", "With the Fermi level at the valence-band top, the formation energy is 9.62 eV at a charge of −3. By these runs that charge is never stable, and in a larger cell the defect may not keep it.", "At a charge of −2, where it isn't stable, the last carriers may be the band's own, which only so small a cell holds near the defect. Only the nearest neighbours are listed, so longer bonds may be left out."], "on_the_method": {"known_error": "Twenty donors' levels were 0.15 eV from measured ones on average, but the seven deeper than 0.1 eV were 0.4 off and the worst 1.4; formation energies were 0.5 eV off for Schottky and Frenkel pairs, nearly all in halides, and a like calculation of neutral oxygen vacancies was 0.8 eV off."}}, "run_times": {"this_property": ["Our DFT code, r²SCAN single point (8 atoms, 75 k-points): 12 s on 4 vCPUs (Intel Xeon Platinum 8488C).", "Our DFT code, HSE06 single point with band energies (8 atoms, 75 k-points, bands at 2 k-points): 62 s on 16 vCPUs (AMD EPYC).", "Our DFT code, r²SCAN single point with band energies (8 atoms, 5×5×5 k-mesh, bands at 4 k-points): 7 s on 4 vCPUs (Intel Xeon 6975P-C).", "Our DFT code, r²SCAN DFPT Γ-point phonons, permittivity and Born charges with their ground state (8 atoms, 147 k-points, further k-points of its own for the field's response): 2.2 min on 4 vCPUs (Intel Xeon 6975P-C).", "pydefect, finite-size charge corrections, 24 runs: 2 to 3 s each on 4 vCPUs (AMD EPYC), summing to 56 s.", "Its runs, timed or not, include those on the perfect crystal, and any on an element, but not those behind its hull of competing phases."]}}